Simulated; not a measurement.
{"material": "amorphous SiO₂/largely crystalline HfO₂ with an oxide layer of 50% Ga and 50% In", "family": "dipole layers between amorphous silica and largely crystalline hafnia", "design": {"dopant": "Ga", "codopant": "In", "share": 50}, "added_cations_1e14_per_cm2": {"Ga": 3.63, "In": 3.63}, "method": "Learned potentials made this structure. NEP89 quenched the two films, and PET-MAD relaxed them, and then, with every mass set to 25 u, melted the middle of the stack at 5000 K, held it at 3200 K for 4.5 ps, cooled it to 1400 K in 9 ps and then to 100 K, and relaxed it. r²SCAN at 500 eV (PAW, Γ point, dipole correction) then relaxed it for up to 12 steps, towards 0.12 eV/Å. Atoms tagged 0 stayed where the potentials put them, and those tagged 2 moved as one body. The undoped stacks' and crystalline oxides' values were calculated beforehand in the DFT code, with the same PAW files. A threshold shift is the vacuum step of a blank, which is the same stack with a layer of HfO₂, less this stack's.", "check_against_measurements": "This method missed its check: for six elements, differences between mean shifts were 0.32 V off, where 0.25 was allowed and predicting no change gives 0.44. That supports a large change's direction, and not its size. The other quantities are unchecked. No measured shift was compared for Ga. No measured shift was compared for In.", "limits": "There is no silicon channel, gate metal or fixed charge, and the layer was put at the interface by hand. The potentials have no explicit long-range electrostatics. PET-MAD's energies favour large dipoles more than r²SCAN's do, so it probably exaggerates differences between layers. The slab's free faces can set its gap. The melt's height is fixed by an assumed volume for each oxide, which the added thickness mostly repeats.", "note": "This is one small glass. Its step scatters from glass to glass by 0.6 to 1.2 V, depending on the layer, so only the mean of many is a prediction. A state's shares are as the DFT code divides it among the atoms, and another division would give other shares.", "zero_of_the_shifts": "The blank only adds HfO₂ to HfO₂, which should shift nothing, yet its vacuum step lies 0.26 ± 0.05 V from that of the stack with no layer, for an unknown cause. So the zero of these shifts is unsure by about that much, and those from the blank were mostly more negative than the measured ones. This layer's mean shift is negative from the blank and positive from the stack with no layer, so the calculation doesn't show which way it moves a threshold.", "threshold_shift_of_all_cells_V": {"mean": -0.091, "standard_error": 0.069, "cells": 128, "mean_from_the_stack_with_no_layer": 0.173}, "r2SCAN": {"vacuum_step_hafnia_less_silica_eV": -1.621, "slab_gap_eV": 3.429, "highest_filled_state_shares": {"Si": 0.02, "O": 0.96, "Hf": 0.01, "In": 0.01, "Ga": 0.01}, "lowest_empty_state_shares": {"Si": 0.03, "O": 0.56, "Hf": 0.06, "In": 0.28, "Ga": 0.07}, "threshold_shift_V": 0.66, "largest_force_left_eV_per_angstrom": 0.104, "dopants": {"Ga": {"effective_coordination_number": 3.87, "oxygen_bond_angstrom": 1.848, "share_of_its_oxygens_on_Si": 0.56, "share_of_its_oxygens_on_Hf": 0.38}, "In": {"effective_coordination_number": 5.25, "oxygen_bond_angstrom": 2.158, "share_of_its_oxygens_on_Si": 0.4, "share_of_its_oxygens_on_Hf": 0.55}}, "Si_O_Si_bridges": 41, "oxygens_on_one_Si": 14, "O_O_bonds": 0}, "structure_from_the_learned_potentials": {"cell_angstrom": [10.5, 10.5, 29.0], "elements": "Si O Si O O Si Si O Si O O O O Si O Si O O O O Si O Si O O Si Si Si O O O O Si O O Si O O O Si O O O Si O Si O O O O O O O Si Si O O O O O O O Si Si Si O Si O O Si O O Hf Hf Hf Hf Hf O O O Hf Hf O Hf Hf O O O O O O Hf O O O O O O Hf Hf O Hf O O O O O O Hf O O O Hf O Hf O Hf Hf O O O O O Hf O Hf O O O O O Hf Hf O Hf Hf O O O O O O O O In O In Ga O O O In O O O O Ga O O Ga O O In Ga", "tags": "11110010100100000000010111100001010100101010001010110011000111111111001122212222211122112112121211111212111212122212112122121212122112212111212211111111111111111111", "positions_angstrom": [[7.966, 5.263, 8.804], [5.311, 1.715, 12.241], [1.173, 1.672, 11.334], [5.666, 7.873, 16.443], [0.617, 8.298, 5.889], [5.634, 7.336, 8.57], [5.816, 4.598, 15.15], [6.863, 6.361, 9.019], [7.818, 8.123, 13.058], [8.092, 10.269, 7.965], [0.619, 5.64, 6.025], [4.91, 8.024, 9.809], [3.835, 1.949, 5.399], [0.667, 4.243, 6.855], [4.625, 6.351, 7.744], [8.202, 0.136, 6.371], [4.425, 3.103, 7.64], [7.179, 9.641, 5.559], [0.771, 4.534, 8.453], [8.822, 2.155, 8.599], [4.677, 1.736, 8.479], [5.252, 3.084, 14.81], [8.435, 2.931, 7.233], [2.327, 8.825, 10.035], [6.478, 5.294, 12.141], [0.456, 4.686, 11.758], [4.056, 1.125, 11.444], [1.352, 7.004, 6.485], [7.817, 1.752, 6.248], [5.42, 7.312, 5.397], [9.778, 3.491, 6.533], [10.258, 9.368, 10.416], [3.579, 0.453, 6.042], [7.369, 4.668, 14.777], [2.006, 3.444, 6.422], [3.752, 8.531, 10.842], [9.753, 10.49, 5.89], [1.272, 7.04, 8.118], [3.716, 7.349, 11.954], [5.799, 8.831, 5.964], [4.16, 10.005, 11.393], [2.869, 7.014, 5.936], [2.594, 1.541, 12.121], [7.788, 0.97, 9.014], [6.238, 1.427, 8.803], [0.658, 9.84, 6.387], [8.244, 4.727, 10.3], [2.009, 0.063, 5.832], [9.31, 6.106, 8.416], [0.725, 9.852, 7.996], [8.152, 0.524, 10.518], [8.608, 9.545, 12.585], [3.978, 0.544, 7.62], [3.627, 3.347, 6.244], [10.108, 6.309, 16.468], [1.367, 0.866, 9.935], [5.976, 8.555, 7.557], [4.214, 4.76, 5.646], [7.401, 4.099, 7.756], [10.283, 5.351, 15.186], [1.162, 7.883, 19.97], [4.013, 1.792, 9.95], [8.024, 5.44, 11.754], [0.341, 5.984, 8.984], [9.359, 10.34, 11.366], [1.481, 5.007, 12.939], [1.106, 9.799, 9.567], [8.527, 6.945, 12.155], [4.566, 9.791, 5.481], [4.319, 6.324, 6.141], [0.758, 3.224, 11.134], [0.453, 5.861, 10.606], [6.773, 4.454, 22.071], [9.361, 2.7, 23.169], [4.11, 9.703, 23.162], [2.526, 4.48, 18.103], [9.363, 9.7, 23.167], [8.214, 0.954, 23.595], [5.364, 6.201, 21.586], [2.643, 6.202, 21.782], [1.527, 4.453, 22.073], [4.952, 6.191, 19.506], [4.219, 10.394, 17.696], [10.322, 2.67, 19.374], [9.36, 6.199, 23.169], [5.404, 4.456, 23.546], [9.294, 7.969, 19.045], [1.207, 4.484, 19.852], [0.154, 7.955, 23.535], [5.622, 4.985, 16.718], [6.389, 4.403, 19.94], [1.527, 7.954, 22.066], [2.476, 1.181, 16.143], [8.213, 4.453, 23.597], [3.917, 1.087, 19.909], [0.154, 4.449, 23.543], [9.418, 2.032, 17.431], [0.639, 5.801, 17.681], [4.023, 6.829, 16.113], [2.624, 1.023, 18.353], [1.287, 2.706, 17.929], [6.776, 7.948, 22.067], [3.857, 2.698, 17.804], [2.64, 2.705, 21.786], [6.675, 2.551, 17.92], [2.673, 4.9, 15.98], [9.249, 0.77, 19.616], [0.116, 2.695, 21.587], [5.2, 2.736, 19.463], [7.894, 6.199, 21.775], [4.436, 8.048, 19.843], [5.361, 2.711, 21.586], [6.777, 0.953, 22.068], [2.64, 9.704, 21.774], [0.031, 9.521, 19.466], [5.403, 0.955, 23.534], [7.782, 0.837, 18.271], [5.061, 9.856, 19.472], [8.214, 7.946, 23.595], [6.691, 6.684, 18.701], [7.889, 2.705, 21.781], [2.964, 7.957, 23.593], [0.463, 2.941, 14.75], [4.111, 2.705, 23.172], [3.521, 6.296, 17.993], [1.524, 0.953, 22.068], [6.834, 9.414, 18.695], [2.963, 0.952, 23.593], [8.107, 1.803, 13.957], [0.112, 9.704, 21.582], [5.404, 7.954, 23.538], [7.429, 8.037, 17.249], [0.534, 1.576, 16.166], [2.963, 4.456, 23.603], [4.112, 6.204, 23.171], [10.315, 6.228, 19.503], [5.363, 9.699, 21.579], [1.085, 10.067, 17.756], [1.248, 0.962, 19.924], [8.06, 8.266, 14.659], [0.119, 6.198, 21.589], [10.306, 7.864, 16.249], [0.154, 0.948, 23.541], [7.886, 9.7, 21.785], [4.58, 1.405, 16.125], [6.262, 8.133, 12.733], [7.392, 4.676, 18.038], [6.228, 1.792, 13.765], [3.874, 4.388, 19.627], [8.247, 9.974, 16.847], [9.365, 4.588, 12.44], [9.028, 3.657, 14.326], [6.067, 0.486, 15.056], [10.376, 0.933, 12.039], [4.908, 5.816, 14.394], [9.188, 4.407, 19.246], [1.449, 4.605, 14.693], [2.652, 8.156, 15.708], [8.572, 6.18, 17.021], [1.135, 9.069, 16.078], [6.476, 1.037, 19.951], [0.077, 10.413, 15.19], [8.384, 10.344, 14.817], [5.249, 6.621, 12.674]]}, "structure_after_r2SCAN": {"cell_angstrom": [10.5, 10.5, 29.0], "elements": "Si O Si O O Si Si O Si O O O O Si O Si O O O O Si O Si O O Si Si Si O O O O Si O O Si O O O Si O O O Si O Si O O O O O O O Si Si O O O O O O O Si Si Si O Si O O Si O O Hf Hf Hf Hf Hf O O O Hf Hf O Hf Hf O O O O O O Hf O O O O O O Hf Hf O Hf O O O O O O Hf O O O Hf O Hf O Hf Hf O O O O O Hf O Hf O O O O O Hf Hf O Hf Hf O O O O O O O O In O In Ga O O O In O O O O Ga O O Ga O O In Ga", "tags": "11110010100100000000010111100001010100101010001010110011000111111111001122212222211122112112121211111212111212122212112122121212122112212111212211111111111111111111", "positions_angstrom": [[7.965, 5.269, 8.784], [5.252, 1.802, 12.209], [1.139, 1.716, 11.312], [5.552, 8.008, 16.355], [0.617, 8.298, 5.889], [5.634, 7.336, 8.57], [5.694, 4.72, 15.134], [6.863, 6.361, 9.019], [7.78, 8.178, 13.046], [8.092, 10.269, 7.965], [0.619, 5.64, 6.025], [4.907, 8.036, 9.804], [3.835, 1.949, 5.399], [0.667, 4.243, 6.855], [4.625, 6.351, 7.744], [8.202, 0.136, 6.371], [4.425, 3.103, 7.64], [7.179, 9.641, 5.559], [0.771, 4.534, 8.453], [8.822, 2.155, 8.599], [4.677, 1.736, 8.479], [5.143, 3.218, 14.742], [8.435, 2.931, 7.233], [2.329, 8.879, 10.014], [6.474, 5.334, 12.137], [0.418, 4.736, 11.725], [4.019, 1.167, 11.422], [1.352, 7.004, 6.485], [7.817, 1.752, 6.248], [5.42, 7.312, 5.397], [9.778, 3.491, 6.533], [10.261, 9.393, 10.423], [3.579, 0.453, 6.042], [7.28, 4.77, 14.881], [2.006, 3.444, 6.422], [3.745, 8.58, 10.819], [9.753, 10.49, 5.89], [1.272, 7.04, 8.118], [3.688, 7.405, 11.935], [5.799, 8.831, 5.964], [4.158, 10.051, 11.374], [2.869, 7.014, 5.936], [2.555, 1.562, 12.099], [7.788, 0.97, 9.014], [6.238, 1.427, 8.803], [0.658, 9.84, 6.387], [8.247, 4.763, 10.289], [2.009, 0.063, 5.832], [9.299, 6.104, 8.365], [0.725, 9.852, 7.996], [8.136, 0.521, 10.516], [8.605, 9.583, 12.587], [3.978, 0.544, 7.62], [3.627, 3.347, 6.244], [10.017, 6.478, 16.36], [1.325, 0.912, 9.911], [5.976, 8.555, 7.557], [4.214, 4.76, 5.646], [7.401, 4.099, 7.756], [10.185, 5.497, 15.093], [0.996, 8.069, 19.829], [3.983, 1.813, 9.928], [8.017, 5.494, 11.73], [0.323, 5.99, 8.956], [9.356, 10.365, 11.359], [1.459, 5.119, 12.868], [1.096, 9.836, 9.563], [8.51, 6.992, 12.169], [4.566, 9.791, 5.481], [4.319, 6.324, 6.141], [0.737, 3.272, 11.122], [0.398, 5.9, 10.573], [6.606, 4.634, 21.931], [9.193, 2.88, 23.03], [3.943, 9.883, 23.022], [2.393, 4.666, 17.986], [9.195, 9.88, 23.027], [8.046, 1.134, 23.455], [5.196, 6.381, 21.446], [2.475, 6.382, 21.642], [1.359, 4.633, 21.933], [4.834, 6.366, 19.349], [4.06, 10.542, 17.575], [10.182, 2.852, 19.24], [9.192, 6.379, 23.029], [5.237, 4.636, 23.406], [9.133, 8.162, 18.913], [1.059, 4.665, 19.729], [-0.014, 8.135, 23.396], [5.438, 5.126, 16.687], [6.254, 4.568, 19.802], [1.359, 8.134, 21.926], [2.358, 1.342, 16.022], [8.045, 4.633, 23.457], [3.771, 1.257, 19.789], [-0.014, 4.629, 23.403], [9.275, 2.233, 17.276], [0.535, 5.965, 17.574], [3.904, 6.997, 16.001], [2.482, 1.198, 18.242], [1.151, 2.877, 17.804], [6.608, 8.128, 21.927], [3.71, 2.863, 17.687], [2.472, 2.885, 21.646], [6.516, 2.714, 17.765], [2.573, 5.064, 15.884], [9.097, 0.957, 19.467], [-0.052, 2.875, 21.447], [5.05, 2.913, 19.329], [7.727, 6.379, 21.636], [4.334, 8.218, 19.707], [5.193, 2.891, 21.446], [6.609, 1.133, 21.928], [2.472, 9.884, 21.634], [-0.129, 9.704, 19.324], [5.235, 1.135, 23.394], [7.638, 1.018, 18.124], [4.928, 10.03, 19.336], [8.046, 8.126, 23.455], [6.602, 6.857, 18.596], [7.722, 2.885, 21.641], [2.796, 8.137, 23.453], [0.387, 3.081, 14.635], [3.943, 2.885, 23.032], [3.376, 6.493, 17.875], [1.357, 1.133, 21.928], [6.689, 9.612, 18.538], [2.796, 1.132, 23.453], [8.026, 1.944, 13.88], [-0.055, 9.884, 21.442], [5.236, 8.134, 23.398], [7.333, 8.204, 17.134], [0.42, 1.724, 16.049], [2.795, 4.636, 23.463], [3.944, 6.384, 23.032], [10.154, 6.411, 19.369], [5.195, 9.879, 21.439], [0.944, 10.252, 17.622], [1.094, 1.14, 19.793], [7.938, 8.355, 14.654], [-0.048, 6.378, 21.449], [10.226, 8.027, 16.138], [-0.014, 1.128, 23.401], [7.719, 9.88, 21.645], [4.466, 1.542, 16.041], [6.242, 8.191, 12.646], [7.27, 4.838, 17.906], [6.161, 1.94, 13.725], [3.74, 4.572, 19.5], [8.196, 10.13, 16.754], [9.34, 4.639, 12.421], [8.927, 3.785, 14.335], [5.988, 0.626, 15.005], [10.349, 0.979, 12.019], [4.841, 5.932, 14.335], [9.046, 4.574, 19.128], [1.351, 4.743, 14.612], [2.552, 8.332, 15.584], [8.497, 6.347, 16.947], [1.036, 9.243, 15.947], [6.333, 1.216, 19.81], [-0.022, 10.568, 15.053], [8.299, 10.465, 14.722], [5.231, 6.679, 12.616]]}, "run_times": ["melt and quench of 2 cells with the learned potential PET-MAD, 64 runs (164 atoms): 2,065 to 4,685 s each on 4 vCPUs (AMD EPYC, Intel Xeon).", "r²SCAN relaxation, 128 runs (164 atoms): 97 to 764 s each on 16 vCPUs (AMD EPYC, Intel Xeon).", "HSE06 single point, 4 runs (164 atoms): 404 to 773 s each on 16 vCPUs (AMD EPYC, Intel Xeon)."]}